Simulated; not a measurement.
{"formula": "Cs3PuBr6", "space_group": "P2_1/c", "property": "a calculation that gave no result", "of": {"calculation": "relaxation and ground state"}, "method": {"name": "r²SCAN+rVV10", "program": "dft"}, "structure": {"left_out_as_possibly_compressed": true, "relaxed_in": null, "starting_structure": "a calculated one from the Alexandria database"}, "notes_on_the_results": {"notes": ["It was stopped before it finished."]}, "run_times": {"relaxation_and_ground_state": ["The learned potential PET-OMat, first guess at the structure, which DFT may not use (20 atoms): 10 s on 4 vCPUs (Intel Xeon).", "r²SCAN+rVV10 single point, 24 runs (spin-polarised): from 52 s (20 atoms, 24 k-points, light settings) to 20 min (40 atoms, 8 k-points) on 16 vCPUs, summing to 81 min.", "r²SCAN+rVV10 single point (20 atoms, 8 k-points, spin-polarised, light settings): 5.2 min on 4 vCPUs (Intel Xeon).", "r²SCAN+rVV10 single point, 2 runs (40 atoms, spin-polarised): 40 min (48 k-points) and 81 min (32 k-points) on 32 vCPUs (Intel Xeon).", "r²SCAN+rVV10 relaxation, with its SCF unconverged, 11 runs (spin-polarised): from 4.8 min (20 atoms, 12 k-points) to 35 min (40 atoms, 32 k-points) on 16 vCPUs (Intel Xeon), summing to 3.0 h.", "r²SCAN+rVV10 relaxation, 16 runs (spin-polarised): from 4.0 min (20 atoms, 12 k-points, 2 steps) to 49 min (40 atoms, 30 k-points, 4 steps) on 16 vCPUs, summing to 5.4 h.", "r²SCAN+rVV10 relaxation, 8 runs (spin-polarised): from 25 min (40 atoms, 12 k-points, 4 steps) to 3.4 h (80 atoms, 6 k-points, 11 steps) on 32 vCPUs, summing to 10 h.", "r²SCAN+rVV10 relaxation, unconverged, 3 runs (40 atoms, spin-polarised, 30 steps): from 2.6 h to 3.9 h (both of those: 12 k-points) on 32 vCPUs (Intel Xeon), summing to 10 h.", "r²SCAN+rVV10 single point, with its SCF unconverged (40 atoms, 32 k-points, spin-polarised): 31 min on 16 vCPUs (Intel Xeon).", "r²SCAN+rVV10 single point with band energies, with its SCF unconverged, 4 runs (40 atoms, 32 k-points, spin-polarised): from 23 min (bands at 59 k-points) to 60 min (bands at 60 k-points) on 16 vCPUs (Intel Xeon), summing to 2.5 h.", "r²SCAN+rVV10 single point with band energies, 2 runs (40 atoms, 32 k-points, spin-polarised): 33 min (bands at 60 k-points) and 41 min (bands at 59 k-points) on 32 vCPUs (Intel Xeon).", "Together these used 957 vCPU-hours."]}}